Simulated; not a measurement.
{"formula": "NpCl4", "space_group": "I4_1/amd", "property": "band gap", "method": {"name": "HSE06, without phonons or spin–orbit coupling", "program": "dft", "known_error": "We have no test on such magnets, and in our tests on four magnetic dioxides of actinides HSE06 missed the measured gap by 0.3 eV on average."}, "notes": ["The least direct gap is taken within one spin.", "Spin–orbit coupling, which is left out, splits a partly filled f shell, and may change this gap markedly.", "Coordinates of k are in the reciprocal axes of the conventional cell.", "The remaining notes are on the crystal's structure and ground state.", "A partly filled 5f shell has several states in r²SCAN, and a calculation can end in one that is up to 0.1 eV per atom above the lowest, with another gap and another ranking of the magnetic orders.", "The ground state's moments on neptunium are the spins alone, without the orbital moments that spin–orbit coupling brings. The real moments on neptunium, and their order, may be quite different, or they may vanish.", "r²SCAN puts the filled 5f levels of neptunium too high and the empty ones too low, so the real gap may be much wider than r²SCAN's, as it was by 1.5 to 2 eV in our tests of three dioxides.", "r²SCAN+rVV10 can choose the wrong magnetic order, or give one to a crystal that really has none."], "caution": "The crystal's structure or ground state is in some doubt; see the notes after the results.", "values": {"band_gap_eV": 2.6, "gap_type": "indirect", "valence_top_at": "Γ", "conduction_bottom_at": "zone-boundary point k = (0.5, 0, 0.5)", "least_direct_gap_eV": 2.75, "least_direct_gap_at": "Γ", "band_gap_with_spin_orbit_eV": null}, "structure": {"origin_choice": 2, "cell": {"a": 8.283, "c": 7.454}, "sites": [["Np", "4a", 0, 0.75, 0.125], ["Cl", "16h", 0, 0.0622, 0.1974]], "relaxed_in": "r²SCAN+rVV10", "starting_structure": "a measured one from the Crystallography Open Database"}, "ground_state": {"method": "r²SCAN+rVV10", "program": "dft", "energy_above_hull_meV_per_atom": 0, "band_gap_eV": 1.11, "band_gap_with_spin_orbit_eV": 1.1, "magnetic_order": "ferromagnetic", "kind_of_order_is_decided_in_this_method": false}, "notes_on_the_results": {"notes": ["Both edges belong to the majority spin.", "HSE06 with spin–orbit coupling isn't set up here for magnets. The change that the coupling makes in r²SCAN+rVV10 would leave a gap of 2.59 eV, but what it does to this partly filled shell there needn't hold in HSE06.", "The remaining notes are on the crystal's structure and ground state.", "A distortion to a lower symmetry strains the crystal by up to 0.3% and shifts atoms by up to 0.07 Å, which is averaged out in the structure that is given."]}, "run_times": {"this_property": ["HSE06 single point with band energies, 2 runs (10 atoms, 3×3×3 k-mesh, bands at 7 k-points, spin-polarised): 2.8 to 2.9 min each on 16 vCPUs (AMD EPYC).", "PBEsol+U single point, 3 runs (10 atoms, 16 k-points, spin-polarised): 9 to 40 s each on 4 vCPUs (AMD EPYC), summing to 71 s.", "PBEsol+U search for the lowest filling of the orbitals (10 atoms, 16 k-points, spin-polarised, light settings): 67 s on 4 vCPUs (AMD EPYC).", "Together these used 1.7 vCPU-hours."]}}